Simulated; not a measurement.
{"formula": "C8H3ClN3OS4", "space_group": "Pna2_1", "property": "relaxed structure and formation energy", "method": {"name": "r²SCAN+rVV10", "program": "dft", "known_error": "On molecular and organic crystals with hydrogen in our tests, none with a Hubbard U, it put 14 formation energies 0.1 eV per atom below their measured enthalpies, and made volumes 5% too small, on average. Its competing phases and elements may have used any of our builds. Put on one zero, their energies agreed within 0.13 meV per atom in nine of ten, but about one magnetic run in fifty ended in another state."}, "notes": ["The hull is built from a list of measured and predicted phases of these elements, in the same method. Most of those were relaxed by a learned potential and then loosely by DFT, which in a few left the potential's cell as it was.", "The cohesive energy is relative to free atoms, and not to free molecules.", "An organic compound can lie far above the hull and still keep, since its bonds change only over high barriers.", "The groups are judged by their atoms' distances, and leave out bonds to metals.", "A label such as C1 counts that element's sites, in the structure's order.", "The formation energy is relative to graphite, H₂ molecules, O₂ molecules, N₂ molecules, orthorhombic S₈ and Cl₂ molecules.", "Our list of phases has no other structure of this formula, so none was compared.", "Without a U, r²SCAN+rVV10 can turn an insulating salt or complex with moments into a metal."], "caution": "Some of these results are doubtful; see the notes after them.", "structure": {"cell": {"a": 9.129, "b": 23.271, "c": 5.256}, "sites": [["C", "4a", 0.1093, 0.1681, 0], ["C", "4a", 0.1337, 0.1102, 0.0455], ["C", "4a", 0.1809, 0.2118, 0.1482], ["C", "4a", 0.1767, 0.4005, 0.1964], ["C", "4a", 0.1969, 0.6356, 0.893], ["C", "4a", 0.2189, 0.6969, 0.854], ["C", "4a", 0.2309, 0.0941, 0.2361], ["C", "4a", 0.2346, 0.8802, 0.9042], ["H", "4a", 0.1264, 0.9002, 0.8954], ["H", "4a", 0.2238, 0.8335, 0.8894], ["H", "4a", 0.2135, 0.391, 0.5854], ["O", "4a", 0.1581, 0.7344, 0.9875], ["N", "4a", 0.106, 0.4163, 0.028], ["N", "4a", 0.1097, 0.6169, 0.0786], ["N", "4a", 0.1506, 0.2661, 0.094], ["S", "4a", 0.0075, 0.8068, 0.2719], ["S", "4a", 0.0378, 0.2783, 0.8664], ["S", "4a", 0.0924, 0.5482, 0.1053], ["S", "4a", 0.228, 0.5236, 0.8017], ["Cl", "4a", 0.0418, 0.0585, 0.8716]], "relaxed_in": "r²SCAN+rVV10", "before_relaxation": {"source": "a measured one from the Crystallography Open Database", "space_group": "Pna2_1", "cell": {"a": 9.491, "b": 23.599, "c": 5.312}, "sites": [["C", "4a", 0.1083, 0.1684, 0], ["C", "4a", 0.1335, 0.1121, 0.0442], ["C", "4a", 0.1777, 0.2118, 0.1402], ["C", "4a", 0.1781, 0.4007, 0.1824], ["C", "4a", 0.2007, 0.6351, 0.8824], ["C", "4a", 0.2212, 0.6969, 0.8436], ["C", "4a", 0.2285, 0.0949, 0.2287], ["C", "4a", 0.2356, 0.8819, 0.8901], ["H", "4a", 0.1522, 0.9048, 0.8991], ["H", "4a", 0.2095, 0.843, 0.8648], ["H", "4a", 0.2124, 0.3854, 0.5443], ["O", "4a", 0.1613, 0.7328, 0.9678], ["N", "4a", 0.1106, 0.4153, 0.0206], ["N", "4a", 0.1151, 0.618, 0.0618], ["N", "4a", 0.1525, 0.2651, 0.0897], ["S", "4a", 0.0069, 0.8062, 0.2721], ["S", "4a", 0.0407, 0.2777, 0.865], ["S", "4a", 0.0982, 0.5498, 0.0898], ["S", "4a", 0.2309, 0.5251, 0.7941], ["Cl", "4a", 0.0445, 0.0609, 0.8728]]}}, "values": {"formation_energy_eV_per_atom": 0.078, "energy_above_hull_meV_per_atom": 352, "cohesive_energy_eV_per_atom": 4.9, "band_gap_eV": 0.0, "states_at_fermi_level_per_eV_per_atom": 0.14, "unenhanced_sommerfeld_coefficient_mJ_per_K2_per_mol_of_atoms": 0.34, "density_g_per_cm3": 1.91, "volume_Å3_per_atom": 13.96, "magnetic_order": "ferromagnetic", "kind_of_order_is_decided_in_this_method": false, "net_moment_μB_per_formula_unit": 0.97, "covalent_groups_of_non_metals_per_formula_unit": {"C6ClN2OS4": 1, "C2H3N": 1}, "dimensions_of_bonding": 0, "is_polar": true, "nearest_neighbours_Å": {"C–H": 1.09, "C–N": 1.16, "C–O": 1.25, "C–C": 1.39, "N–S": 1.6, "C–S": 1.71, "C–Cl": 1.73}, "neighbours": {"C1 and C7": "2 C at 1.39 to 1.44 Å (121 to 122° apart) and 1 S at 1.71 to 1.72 Å", "C2": "2 C at 1.39 Å (119° apart) and 1 Cl at 1.73 Å", "C3 and C5": "1 N at 1.32 to 1.33 Å and 2 C at 1.43 to 1.46 Å", "C4": "1 N at 1.16 Å and 1 C at 1.44 Å (N–C–C 179°)", "C6": "1 O at 1.25 Å and 2 C at 1.46 Å", "C8": "3 H at 1.09 Å and 1 C at 1.44 Å", "H1, H2 and H3": "1 C at 1.09 Å", "O": "1 C at 1.25 Å", "N1": "1 C at 1.16 Å", "N2 and N3": "1 C at 1.32 to 1.33 Å and 1 S at 1.60 to 1.61 Å (C–N–S 116 to 118°)", "S1 and S4": "1 C at 1.71 to 1.72 Å and 1 S at 2.08 to 2.10 Å (C–S–S 91 to 92°)", "S2 and S3": "1 N at 1.60 to 1.61 Å and 1 S at 2.08 to 2.10 Å (N–S–S 98°)", "Cl": "1 C at 1.73 Å"}, "lowest_mixture_of_other_formulas": [{"formula": "C", "share_of_atoms": 0.375}, {"formula": "NH4Cl", "space_group": "P-43m", "share_of_atoms": 0.225, "formation_energy_eV_per_atom": -0.706, "structure_is_from": "the Materials Project"}, {"formula": "S", "share_of_atoms": 0.188}, {"formula": "N2", "space_group": "P4_2/mnm", "share_of_atoms": 0.113, "formation_energy_eV_per_atom": -0.047, "structure_is_from": "the Materials Project"}, {"formula": "CO2", "space_group": "Pa-3", "share_of_atoms": 0.075, "formation_energy_eV_per_atom": -1.384, "structure_is_from": "the Materials Project"}, {"formula": "S2Cl2", "space_group": "Fdd2", "share_of_atoms": 0.025, "formation_energy_eV_per_atom": -0.269, "structure_is_from": "the Materials Project"}], "energy_above_that_mixture_meV_per_atom": 352}, "measured": ["Measured at 300 K: a = 9.491 Å, b = 23.599 Å and c = 5.312 Å (Yu et al., Journal of the American Chemical Society, 2012; COD 4117380). The relaxed volume is 6.2% smaller. In the measured cell, the relaxed fractional coordinates put every atom but H within 0.08 Å of its measured place, and every H within 0.28 Å. A measured place of H is often rough, above all where it was found with X-rays, which hardly see H and put it too near the atom that it is bonded to. One C atom's nearest O in the measured crystal lies at 1.22 Å, and in the relaxed one those two lie 1.25 Å apart. One C atom's nearest N in the measured crystal lies at 1.13 Å, and in the relaxed one those two lie 1.16 Å apart. Either the calculation or the measurement may be at fault, since published coordinates are often much less sure than the cell."], "notes_on_the_results": {"notes": ["DFT reaches this structure both by itself and after a learned potential has taken the relaxation's first steps. No distortion of lower symmetry was looked for, except any that an order of spins or orbitals brings, so the crystal may be unstable against one.", "The states at the Fermi level are averaged over about 0.1 eV. Its bands overlap so little that this average may be what gives it most of them, so they and the Sommerfeld coefficient are only rough.", "Its volume ends 6% smaller than in the measured structure from which it began. The calculation leaves out thermal and zero-point expansion.", "The strongest bonds, judged by their lengths, form separate C₆ON₂S₄Cl and C₂H₃N groups, and the shortest contact between those is H–O at 2.44 Å. Between atoms other than H it is O–S at 2.64 Å.", "The magnetic order is undecided, since a rougher run with opposed spins, which are slight within the atomic spheres, ended near or below parallel spins and wasn't followed up. DFT often gives a metal weak moments that the real one lacks, so this one's may not be real.", "It has no gap, as the valence and conduction bands overlap, by at least 0.04 eV."]}, "run_times": {"relaxation_and_ground_state": ["The learned potential PET-MAD, first guess at the structure, which DFT may not use (80 atoms): 47 s on 4 vCPUs (AMD EPYC).", "r²SCAN+rVV10 single point, 11 runs: from 33 s (80 atoms, 30 k-points, light settings) to 2.6 min (160 atoms, 18 k-points, spin-polarised, light settings) on 16 vCPUs (Intel Xeon), summing to 13 min.", "r²SCAN+rVV10 relaxation, 5 runs (80 atoms): from 2.0 min (18 k-points, spin-polarised, 10 steps) to 7.0 min (36 k-points, spin-polarised, 14 steps) on 16 vCPUs (Intel Xeon), summing to 18 min.", "r²SCAN+rVV10 single point with band energies, 2 runs (80 atoms, 100 k-points, spin-polarised): 3.5 min (bands at 11 k-points) and 9.1 min (bands at 66 k-points) on 16 vCPUs (Intel Xeon).", "Together these used 12 vCPU-hours."]}}